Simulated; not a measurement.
{"material": "amorphous Zr₇₀Si₁₆Ta₁₄", "family": "amorphous metals", "design": {"base": "Zr", "second": "Si", "second_percent": 16, "third": "Ta", "third_percent": 14, "fourth": null, "fourth_percent": 0}, "nominal_atomic_percent": {"Si": 16.0, "Ta": 14.0, "Zr": 70.0}, "method": "One cell of this glass, which learned potentials quenched from the melt and DFT then relaxed. One cell's values scatter about the glass's. So fast a quench leaves more disorder than a real glass has, and the composition may really crystallise or unmix. VASP then calculated the cells in r²SCAN at one k-point, without spin. A cell counts as relaxed if no force is over 0.15 eV/Å. For the moduli, our DFT code relaxed the atoms of this cell further, to a tolerance of 0.01 eV/Å, in r²SCAN at one k-point, at VASP's volume and with spin treated as in VASP. Atoms moved by up to 1.15 Å, so the moduli are of a slightly different structure from the other values'. Our DFT code then relaxed the atoms again under each of six strains, at ±1%. A cell gives no moduli if an atom then moves by over 0.15 Å. One k-point is coarse for a metal, so a finer mesh could move the moduli either way. The moduli are Voigt's averages, an upper bound. Neighbours are counted within the mean of their solid-angle shells, and their means are over the atoms. The mean bond length averages each kind of bond's median. The formation energy is from the elements' crystals and molecules, whose runs had their own cutoff and k-meshes, with no correction.", "check_against_measurements": {"summary": "Against measurements on amorphous metals, this method's mean error, and its root-mean-square error in a change, were: density 3% high and 9% (31 cases); Young's modulus 9% low and 17% (58 cases, and 2 with no value). Over amorphous materials of all sorts, they were 1% high and 2% for 50 bond lengths, and 1% high and 13% for 53 coordination numbers. No formation energy or thermal conductivity was compared. Magnetisations were compared almost only for alloys rich in Fe, Co and Ni. The spins start parallel, so a dilute alloy can keep a moment here and really be no ferromagnet, as Co₄₅Y₅₅ did, with 0.12 T. Moduli for which DFT relaxed the atoms under strain, as here, weren't compared with measurements. In those that were, a learned potential proposed how the atoms shift, which relaxes them less fully, and so gives stiffer values. So this record's method is probably further below measured moduli, on average, than that comparison shows.", "properties": {"density": {"bar": "missed, with an error in a change of 9%, against a bar of 5.5% and 80% for predicting no change", "least_change_taken_as_resolved": "10%"}, "Young's modulus": {"bar": "unchecked", "least_change_taken_as_resolved": "22%"}}}, "atoms_in_the_cell": {"Si": 16, "Ta": 14, "Zr": 70}, "density_g_per_cm3": 7.394, "youngs_modulus_gpa": 93.898, "mean_coordination": 12.4, "mean_bond_length_angstrom": 3.124, "formation_energy_ev_per_atom": -0.166, "bulk_modulus_gpa": 108.337, "shear_modulus_gpa": 34.635, "failures": [], "structure_from_the_learned_potential": {"cubic_cell_side_angstrom": 12.836, "positions_angstrom": {"Si": [[2.579, 9.897, 7.867], [1.931, 4.945, 6.201], [0.785, 8.572, 0.304], [5.651, 2.074, 12.101], [4.812, 5.045, 12.228], [0.551, 11.006, 5.299], [3.567, 0.641, 4.216], [3.862, 10.949, 11.439], [1.488, 12.19, 10.815], [7.232, 1.644, 8.691], [6.6, 6.047, 2.864], [9.079, 5.766, 1.399], [12.701, 1.98, 2.641], [0.777, 6.631, 9.9], [8.955, 11.419, 6.744], [7.305, 8.296, 7.636]], "Ta": [[12.655, 4.586, 11.414], [6.361, 9.715, 12.147], [9.143, 8.188, 0.083], [4.254, 4.15, 6.956], [3.195, 11.753, 6.125], [3.712, 8.788, 0.056], [7.79, 10.361, 1.637], [12.833, 3.725, 4.916], [8.328, 5.899, 8.411], [3.513, 0.597, 12.011], [1.265, 5.989, 3.769], [11.192, 12.373, 6.045], [7.642, 10.519, 8.953], [7.005, 0.044, 0.611]], "Zr": [[8.683, 4.396, 3.831], [10.044, 0.188, 0.862], [10.289, 4.41, 6.449], [9.386, 5.167, 11.599], [8.485, 1.287, 6.122], [4.993, 9.545, 9.312], [8.889, 7.988, 3.041], [4.662, 11.366, 1.174], [2.037, 6.31, 12.381], [5.93, 12.04, 4.022], [2.983, 4.736, 9.728], [5.131, 1.532, 6.242], [6.138, 12.462, 10.606], [8.888, 11.014, 11.614], [7.917, 1.578, 2.893], [0.819, 4.226, 1.544], [11.773, 11.518, 10.875], [2.644, 7.148, 7.883], [11.238, 1.968, 10.907], [4.583, 2.199, 9.433], [4.517, 7.212, 10.793], [2.812, 3.34, 4.105], [2.953, 3.176, 12.589], [12.793, 8.806, 8.142], [4.038, 5.403, 1.96], [4.886, 1.732, 2.01], [12.599, 6.625, 6.144], [5.565, 8.7, 2.937], [6.961, 3.863, 0.965], [9.534, 3.316, 9.025], [3.487, 12.301, 8.961], [11.018, 10.04, 0.999], [5.475, 6.367, 8.216], [7.131, 3.882, 7.002], [11.761, 6.5, 0.723], [6.624, 6.94, 0.313], [6.618, 4.323, 10.315], [8.327, 1.874, 11.583], [11.776, 1.768, 7.446], [10.969, 9.656, 5.405], [7.838, 7.869, 10.35], [9.979, 9.465, 8.479], [12.291, 12.065, 2.931], [7.651, 9.649, 5.242], [0.267, 1.117, 12.808], [10.571, 3.376, 1.193], [0.921, 0.804, 4.975], [6.286, 12.08, 7.306], [9.469, 0.027, 8.986], [1.402, 1.966, 10.015], [6.92, 6.629, 5.467], [0.181, 4.357, 8.328], [2.568, 8.053, 2.402], [4.847, 9.186, 6.176], [2.2, 2.177, 7.174], [9.271, 11.786, 3.814], [1.83, 9.334, 10.458], [5.853, 3.698, 4.142], [4.003, 6.318, 4.899], [9.636, 7.298, 6.162], [0.595, 11.931, 8.049], [11.64, 8.324, 11.193], [12.748, 8.739, 3.105], [10.939, 6.286, 9.126], [11.166, 5.815, 3.571], [1.526, 11.075, 0.477], [1.918, 8.704, 5.42], [2.643, 10.96, 3.466], [2.217, 0.85, 1.912], [10.628, 1.863, 4.258]]}}, "structure_relaxed_by_dft": {"cubic_cell_side_angstrom": 12.814, "positions_angstrom": {"Si": [[2.587, 9.853, 7.866], [1.889, 5.028, 5.946], [0.227, 8.872, 0.316], [5.669, 2.065, 12.086], [4.897, 4.94, 12.242], [0.619, 11.058, 5.257], [3.504, 0.894, 4.415], [3.968, 10.878, 11.391], [1.362, 12.312, 10.771], [7.264, 1.595, 8.662], [6.469, 5.925, 2.95], [9.048, 5.67, 1.408], [12.738, 1.998, 2.583], [0.744, 6.656, 9.884], [9.093, 11.156, 6.738], [6.939, 8.384, 7.577]], "Ta": [[12.612, 4.549, 11.296], [6.477, 9.678, 12.043], [8.991, 8.138, 0.092], [4.041, 4.142, 7.147], [3.26, 11.808, 6.18], [4.044, 8.695, 0.032], [7.607, 10.359, 1.764], [12.667, 3.835, 4.794], [8.216, 5.798, 8.355], [3.523, 0.575, 11.924], [1.266, 6.068, 3.466], [11.206, 12.353, 5.995], [7.872, 10.367, 8.977], [7.061, 0.017, 0.565]], "Zr": [[8.618, 4.24, 3.823], [10.053, 0.156, 0.907], [10.177, 4.605, 6.367], [9.376, 5.068, 11.566], [8.474, 1.143, 6.086], [5.016, 9.53, 9.286], [8.744, 7.86, 3.117], [4.76, 11.313, 1.173], [1.787, 6.636, 12.487], [5.834, 12.04, 4.094], [2.905, 4.868, 9.916], [5.213, 1.469, 6.428], [6.209, 12.399, 10.577], [8.958, 10.989, 11.585], [7.854, 1.451, 2.915], [0.768, 4.24, 1.399], [11.909, 11.181, 11.583], [2.623, 7.081, 7.813], [11.278, 1.687, 10.98], [4.614, 2.221, 9.479], [4.499, 7.108, 10.795], [2.687, 3.419, 3.879], [2.924, 3.214, 12.562], [0.008, 8.67, 8.008], [3.926, 5.481, 1.892], [4.821, 1.725, 1.977], [12.502, 6.68, 5.988], [5.534, 8.586, 2.861], [6.978, 3.776, 1.026], [9.61, 3.252, 9.049], [3.437, 12.312, 8.988], [10.621, 9.815, 1.346], [5.382, 6.269, 8.228], [7.037, 3.821, 6.977], [11.593, 6.497, 0.744], [6.64, 6.798, 0.307], [6.642, 4.254, 10.31], [8.376, 1.835, 11.562], [11.691, 1.927, 7.244], [11.11, 9.594, 5.424], [8.003, 7.821, 10.245], [10.69, 10.15, 8.804], [12.399, 12.007, 2.747], [7.464, 9.671, 5.065], [0.36, 1.281, 12.712], [10.552, 3.297, 1.164], [0.791, 0.866, 4.913], [6.423, 11.851, 7.347], [9.51, 0.038, 8.934], [1.53, 2.085, 9.892], [7.098, 6.58, 5.512], [0.314, 4.424, 8.14], [2.57, 8.347, 2.244], [4.714, 9.102, 6.056], [2.193, 2.082, 6.927], [9.344, 11.661, 3.811], [1.737, 9.383, 10.452], [5.739, 3.537, 4.158], [4.095, 6.242, 4.854], [9.503, 7.872, 6.744], [0.524, 11.888, 8.063], [11.486, 8.107, 11.119], [12.777, 8.733, 3.096], [10.873, 6.168, 9.04], [11.058, 5.988, 3.576], [1.798, 11.023, 0.403], [1.921, 8.698, 5.338], [2.75, 11.064, 3.532], [2.336, 0.784, 1.912], [10.599, 1.773, 4.147]]}}, "run_times": ["tight r²SCAN relaxation in our DFT code, 6 runs (100 atoms): 33 to 121 s each on 16 vCPUs (AMD EPYC).", "r²SCAN relaxations in our DFT code at a strain of each sign, 21 runs (100 atoms): 56 to 100 s each on 16 vCPUs (AMD EPYC, Intel Xeon)."]}